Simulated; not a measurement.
{"formula": "C7H14INaO6", "space_group": "C222_1", "property": "effective masses", "method": {"name": "r²SCAN+rVV10 without spin–orbit coupling or phonons, as the bare bands' conductivity masses, averaged over each edge's carriers at 300 K", "program": "The DFT code and BoltzTraP2 26.3.1", "known_error": "We have no test on bands as narrow as its holes', whose masses depend strongly on the functional, and whose real carriers often hop as small polarons, while in our tests the electrons' masses of 12 semiconductors were 8% off HSE06's."}, "notes": ["The layers lie in the ab plane.", "A carrier's mass is the harmonic mean over directions.", "The distance to the next band is the least at one k-point, among the states within 0.1 eV of the edge.", "Spin–orbit coupling on its heavy atoms can change the masses markedly.", "Values are capped at 50 mₑ. A heavier mass is only rough, and the interpolation's noise can make it far too light.", "Coordinates of k are in the reciprocal axes of the conventional cell.", "The remaining notes are on the crystal's structure and ground state.", "The gap in r²SCAN+rVV10 is typically 20 to 30% too narrow, by our tests.", "With spin–orbit coupling a gap in r²SCAN+rVV10 is usually too narrow, so it needn't be nearer the real one than the gap without."], "caution": "Some of these results are doubtful; see the notes after them.", "structure": {"cell": {"a": 6.847, "b": 11.26, "c": 15.3}, "sites": [["Na", "4b", 0, 0.2142, 0.25], ["H", "8c", -0.0127, 0.0351, 0.1209], ["H", "8c", 0.0298, 0.1918, 0.6298], ["H", "8c", 0.0421, 0.3878, 0.1011], ["H", "8c", 0.0582, 0.3921, 0.6968], ["H", "8c", 0.2214, 0.0528, 0.7408], ["H", "8c", 0.2308, 0.2566, 0.4436], ["H", "8c", 0.2405, 0.0862, 0.9465], ["C", "4b", 0, 0.6626, 0.25], ["C", "8c", 0.0885, 0.0594, 0.7806], ["C", "8c", 0.1078, 0.1719, 0.8365], ["C", "8c", 0.2316, 0.3376, 0.4039], ["O", "8c", 0.0507, 0.3512, 0.3589], ["O", "8c", 0.0848, 0.0453, 0.167], ["O", "8c", 0.1584, 0.2674, 0.7782], ["I", "4a", 0.7477, 0, 0]], "relaxed_in": "r²SCAN+rVV10", "starting_structure": "a measured one from the Crystallography Open Database"}, "values": {"electron_mass_mₑ": 1.3, "electron_masses_by_direction_mₑ": {"along b": 0.78, "along a": 1.0, "along c": 23}, "electron_mass_within_layers_mₑ": 0.89, "electron_density_of_states_mass_mₑ": 2.6, "effective_density_of_conduction_states_at_300_K_per_cm3": 1e+20, "conduction_bottom_at": "Γ", "distance_to_the_next_conduction_band_eV": 0.0, "hole_mass_mₑ": 11, "hole_masses_by_direction_mₑ": {"along b": 5.2, "along a": 16, "along c": "over 50"}, "hole_mass_within_layers_mₑ": 7.8, "hole_density_of_states_mass_mₑ": 12, "effective_density_of_valence_states_at_300_K_per_cm3": 1e+21, "valence_top_at": "Γ", "distance_to_the_next_valence_band_eV": 0.0}, "ground_state": {"method": "r²SCAN+rVV10", "program": "dft", "energy_above_hull_meV_per_atom": 199, "magnetic_order": "none"}, "notes_on_the_results": {"notes": ["Holes, whose edge lies at Γ: 5.16 mₑ along b, 16.3 along a and 68 along c, with a harmonic mean of 11.1. Within the layers the mass runs from 5.16 mₑ along b to 16.3 along a, with a harmonic mean of 7.84. Their density-of-states mass, with all bands and valleys, is 11.7 mₑ. At the edge's own wavevector, the next band lies 0.01 eV lower. Among the states within 0.1 eV of the edge, that vertical distance falls to zero.", "With spin–orbit coupling the valence top is at a point near k = (0.28, 0, 0), so the holes' masses may differ from these."]}, "run_times": {"this_property": ["r²SCAN+rVV10 single point with band energies, 6 runs (58 atoms, 16 k-points): from 15 s (bands at 2 k-points) to 2.4 min (bands at 320 k-points) on 16 vCPUs (AMD EPYC), summing to 7.3 min.", "BoltzTraP2, band interpolation and Boltzmann transport (58 atoms, 10 bands, 245 irreducible k-points): 3 s on 4 vCPUs (Intel Xeon).", "Together these used 1.9 vCPU-hours."]}}